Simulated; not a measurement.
{"title": "Al(CH₃)₃(g) → Al(CH₃)₂* + CH₃*, at the two atoms of one dimer (bare Ga and bare As) on GaAs(001)-c(4×4)α", "sort": "dissociative adsorption", "process": "epitaxy on GaAs from the vapour, or its doping, pretreatment or contamination", "equation": "Al(CH₃)₃(g) → Al(CH₃)₂* + CH₃*", "surface": "GaAs(001)-c(4×4)α: blocks of three Ga–As dimers on a whole layer of As. It is clean. The site is the two atoms of one dimer (Ga and As), which are bare. That dimer is the middle one of its block. In the equation, * marks a group on the surface.", "molecules": ["trimethylaluminium"], "series": [{"series": "dissociative adsorption, as the face changes (reaction: Al(CH₃)₃(g) → Al(CH₃)₂* + CH₃*; crystal: GaAs; cover of the other sites: none)", "what_changes": "the face", "here": "(001)-c(4×4)α, at the two atoms of one dimer (bare Ga and bare As)"}, {"series": "dissociative adsorption, as the reaction changes (crystal: GaAs; face: (001)-c(4×4)α; cover of the other sites: none; at the two atoms of one dimer (bare Ga and bare As))", "what_changes": "the reaction", "here": "Al(CH₃)₃(g) → Al(CH₃)₂* + CH₃*"}], "method": {"slab": "The slab has 8 atomic layers, and was built at the bulk's r²SCAN+rVV10 lattice constants. Its lowest two layers are held, as is the underside's ending of H on three dangling bonds in four. The top's reconstruction and cover were chosen, and weren't tested against others. For this record DFT relaxed all but the 28 held atoms of the slab's 74 (Ga₂₇As₃₅H₁₂), in a periodic cell of 11.30 by 11.30 Å at 90° (1.28 nm²) that is 27.5 Å high.", "dft": "Plane-wave PAW DFT in our DFT code, with a cutoff of 510 eV (around which the plane waves fade out), a 2×2 mesh of k-points shifted from Γ by 0.5 and 0.5 of a step, Gaussian smearing of 0.02 eV and a dipole correction. Each gas is one molecule in a box, at the same cutoff. Structures were converged on r²SCAN+rVV10's own forces, to 0.03 eV/Å unless a doubt says otherwise, by our optimiser, in which a learned potential only chooses the next point. Each energy is then a single point with a search for lower electronic states, magnetic ones included. The values in HSE06-D3(BJ), rev-vdW-DF2 and RPBE are such single points on r²SCAN+rVV10's structures, and not those methods' own minima or saddles. RPBE has no dispersion term, so can put a state that dispersion binds, as it does a large adsorbed molecule, far too high.", "search": "Paths were searched with the potential PET-MAD (PET-MAD-S 1.6, learned from r²SCAN without spin), with D3(BJ) added. From 2 choices of reacting atoms it relaxed 98 poses with the bonds half made, tried to climb from 16 of them to saddles, and drove the bonds from 10 other starts, and found 9 paths, repeats included. The choices were of these sorts: Al(CH₃)₂ goes to the Ga atom and CH₃ to the As atom; Al(CH₃)₂ goes to the As atom and CH₃ to the Ga atom. 3 of the lowest paths were then tried in DFT. The record gives one that runs downhill from the gas if there is one, and otherwise the lowest, preferring those without side reactions. Each saddle has a negative curvature in DFT, and was followed down on both sides. A lower path, or another reaction altogether, may exist. Any barrier between the gas and the path's start wasn't searched for in DFT.", "zero_point_terms": "They are harmonic, from the vibrations of 19 atoms at and around the reacting bonds, with all the others held. Each is for r²SCAN+rVV10's own states, and needn't suit a method whose value is between others.", "warnings": "The optimiser's points go through the program's interface for dynamics, which can warn of a trajectory's energy whenever the search jumps to an unrelated structure. A real change of electronic state at a given structure shows against its single point, and is then listed as a doubt."}, "known_errors": ["This sort of step missed our check against measurements. Against 3 measured activation energies of hydrides' and HCl's sticking on Si(001) and Ge(001), with zero-point terms added and the lowest of our mechanisms for each, r²SCAN+rVV10 was off by 0.33 eV on average (98% of their mean size), and too low in each. On the same structures the error was 0.26 eV (77%) in HSE06-D3(BJ), 0.21 eV (62%) in rev-vdW-DF2, 0.19 eV (57%) in RPBE. An apparent activation energy of sticking is only a rough measure of the saddle's energy from the gas.", "In 94 random steps of this kind, a second search with two to four times the tries found a path more than 0.1 eV lower, or one with no barrier, in 6, where barriers averaged 1.0 eV. Six slower ones hadn't ended, and neither search can find a mechanism that wasn't among its routes.", "On our structures, mostly of non-metals, VASP's single points repeated 133 of r²SCAN+rVV10's barriers to 0.008 eV on average (1% of their mean size), and 159 reaction energies to 0.012 eV (1%). A finer k-mesh moved such values by under 0.01 eV on average (under 1%), and by 0.17 eV at most.", "Energies are electronic ones, extrapolated to no smearing, with no zero-point, thermal or entropy terms and no spin–orbit coupling. They hold for this slab and coverage, and the slab's size wasn't varied for this case."], "reacting_bonds": {"site_and_mechanism": "Al(CH₃)₂ goes to the As atom and CH₃ to the Ga atom", "bonds_to_form": ["Al75–As6", "C76–Ga4"], "bonds_to_break": ["Al75–C76"]}, "outcome": "One saddle was found on the path.", "values": [{"quantity": "barrier", "definition": "The energy of the saddle less that of the path's start.", "eV": {"r²SCAN+rVV10": 0.05, "HSE06-D3(BJ)": 0.02, "rev-vdW-DF2": 0.05, "RPBE": 0.02}, "agreement": "The slab's 3 methods with dispersion span 0.03 eV.", "zero_point_term_to_add_eV": {"r²SCAN+rVV10": -0.01}}, {"quantity": "saddle's energy from the gas", "definition": "The energy of the saddle less that of the reactants apart. It's negative where the saddle lies below the gas's level.", "eV": {"r²SCAN+rVV10": -0.92, "HSE06-D3(BJ)": -1.09, "rev-vdW-DF2": -0.65, "RPBE": 0.07}, "agreement": "The slab's 3 methods with dispersion agree on the sign, and span 0.44 eV, or 48% of r²SCAN+rVV10's value. RPBE, without dispersion, has the opposite sign to r²SCAN+rVV10.", "zero_point_term_to_add_eV": {"r²SCAN+rVV10": 0.07}}, {"quantity": "reverse barrier", "definition": "The energy of the saddle less that of the path's end.", "eV": {"r²SCAN+rVV10": 0.34, "HSE06-D3(BJ)": 0.39, "rev-vdW-DF2": 0.38, "RPBE": 0.32}, "agreement": "The slab's 3 methods with dispersion span 0.05 eV, or 15% of r²SCAN+rVV10's value.", "zero_point_term_to_add_eV": {"r²SCAN+rVV10": 0.0}}, {"quantity": "largest rise", "definition": "Each method's own largest rise from one state to a later one, between the reactants and the products, among the states that it calculated. In r²SCAN+rVV10 it's from the path's start to the saddle.", "eV": {"r²SCAN+rVV10": 0.05, "HSE06-D3(BJ)": 0.02, "rev-vdW-DF2": 0.05, "RPBE": 0.07}, "agreement": "The slab's 3 methods with dispersion span 0.03 eV.", "zero_point_term_to_add_eV": {"r²SCAN+rVV10": -0.01}}, {"quantity": "adsorption energy", "definition": "The energy of the path's start less that of the reactants apart. It's negative where the gas binds, before it reacts. Only places near the reacting sites were searched.", "eV": {"r²SCAN+rVV10": -0.97, "HSE06-D3(BJ)": -1.11, "rev-vdW-DF2": -0.7, "RPBE": 0.05}, "agreement": "The slab's 3 methods with dispersion agree on the sign, and span 0.41 eV, or 42% of r²SCAN+rVV10's value. RPBE, without dispersion, has the opposite sign to r²SCAN+rVV10.", "zero_point_term_to_add_eV": {"r²SCAN+rVV10": 0.08}}, {"quantity": "reaction energy", "definition": "The energy of the path's end less that of the reactants apart. It's negative where the step releases energy. The product is the minimum in which this path ends, and may not be the lowest.", "eV": {"r²SCAN+rVV10": -1.26, "HSE06-D3(BJ)": -1.48, "rev-vdW-DF2": -1.03, "RPBE": -0.25}, "agreement": "The slab's 3 methods with dispersion agree on the sign, and span 0.45 eV, or 36% of r²SCAN+rVV10's value. RPBE, without dispersion, has the same sign as r²SCAN+rVV10.", "zero_point_term_to_add_eV": {"r²SCAN+rVV10": 0.08}}], "rate_constants": {"about": "log₁₀ of rates in s⁻¹ over one saddle at one site, by harmonic transition-state theory. Each takes its method's energies, and r²SCAN+rVV10's quantum vibrations of the atoms that the zero-point terms cover, with those under 50 cm⁻¹ raised to that. The spread is that of the methods with dispersion. It isn't the whole error, since tunnelling, other paths, anharmonic motion and the other atoms' entropy are left out. None is given where a barrier is too low for the theory, or from a molecule that the method binds by under 3kT. They haven't been checked against measurements, and aren't rates of growth or etching.", "tables": [{"of": "From the gas over the saddle. It's for a free site and an ideal gas at 1 Torr, and holds while adsorbed molecules mostly desorb again. None is given where they would mostly fill the site.", "rates": [{"celsius": 400, "log10_per_second": {"r²SCAN+rVV10": null, "HSE06-D3(BJ)": null, "rev-vdW-DF2": 3.7, "RPBE": -1.7}}, {"celsius": 550, "log10_per_second": {"r²SCAN+rVV10": 4.6, "HSE06-D3(BJ)": null, "rev-vdW-DF2": 3.0, "RPBE": -1.4}}, {"celsius": 700, "log10_per_second": {"r²SCAN+rVV10": 3.9, "HSE06-D3(BJ)": null, "rev-vdW-DF2": 2.5, "RPBE": -1.2}}]}, {"of": "Backwards from the path's end over the saddle.", "rates": [{"celsius": 400, "log10_per_second": {"r²SCAN+rVV10": 9.4, "HSE06-D3(BJ)": 9.0, "rev-vdW-DF2": 9.1, "RPBE": 9.6}, "spread_in_decades": 0.4}, {"celsius": 550, "log10_per_second": {"r²SCAN+rVV10": 9.9, "HSE06-D3(BJ)": 9.6, "rev-vdW-DF2": 9.6, "RPBE": 10.0}, "spread_in_decades": 0.3}, {"celsius": 700, "log10_per_second": {"r²SCAN+rVV10": 10.2, "HSE06-D3(BJ)": 9.9, "rev-vdW-DF2": 10.0, "RPBE": 10.3}, "spread_in_decades": 0.3}]}]}, "states": {"about": "All of these are r²SCAN+rVV10's, unless a key names another method. An atom's number is its place in the cell, and a bonded neighbour is any atom within about 1.3 times the sum of the covalent radii, which at a saddle can be a mere contact. Energies count from the surface before the step, with any arriving gas far away. An imaginary wavenumber is from DFT's curvature along a direction that the optimiser's model gave, so its size is a lower limit. Bader's charges are left out where their basins were doubtful, and on a slab with covalent bonds between like atoms, where their signs can mislead. Löwdin's are on another scale, and are too positive by the electrons that their orbitals miss, as their mean shows. A slab's gap and edges are those of the whole thin slab at its k-points, surface states and underside included, so they aren't the material's own. Those points omit Γ, so they can overstate even the slab's gap, and serve only to compare states. Where a molecule has no bound empty level, its LUMO is a state of its box. The dipole is the whole cell's, and is positive where its positive end is on top.", "in_order": [{"state": "the surface before the step", "is": "a minimum", "bonded_neighbours_Å": {"Ga4": "As10 2.40, As11 2.40, As6 2.47", "As6": "Ga4 2.47, As12 2.50, As14 2.51"}, "loewdin_charges_e": {"Ga4": 0.25, "As6": 0.02, "mean of all atoms": 0.03}, "gap_eV": {"r²SCAN+rVV10": 1.15, "HSE06-D3(BJ)": 1.59}, "band_edges_from_the_vacuum_eV": {"r²SCAN+rVV10": {"highest_filled": -4.95, "lowest_empty": -3.79}, "HSE06-D3(BJ)": {"highest_filled": -5.14, "lowest_empty": -3.54}}, "dipole_e_Å": -0.17}, {"state": "the arriving gas", "is": "a molecule of AlC₃H₉", "lengths_Å": {"Al75–C76": 1.95}, "bonded_neighbours_Å": {"Al75": "C84 1.95, C80 1.95, C76 1.95", "C76": "H78 1.09, H79 1.09, H77 1.10, Al75 1.95"}, "loewdin_charges_e": {"Al75": 1.21, "C76": -0.89, "mean of all atoms": 0.03}, "homo_lumo_gap_eV": {"r²SCAN+rVV10": 5.76, "HSE06-D3(BJ)": 6.41}}, {"state": "the path's start", "is": "a minimum", "energy_eV": -0.97, "lengths_Å": {"Al75–As6": 2.58, "C76–Ga4": 2.14, "Al75–C76": 2.21}, "bonded_neighbours_Å": {"Ga4": "C76 2.14, As10 2.43, As11 2.43, As6 2.59, Al75 2.76", "As6": "As14 2.49, As12 2.49, Al75 2.58, Ga4 2.59", "Al75": "C84 1.95, C80 1.95, C76 2.21, As6 2.58, Ga4 2.76", "C76": "H79 1.09, H78 1.09, H77 1.10, Ga4 2.14, Al75 2.21"}, "loewdin_charges_e": {"Ga4": 0.24, "As6": -0.03, "Al75": 0.99, "C76": -0.77, "mean of all atoms": 0.03}, "gap_eV": {"r²SCAN+rVV10": 1.02, "HSE06-D3(BJ)": 1.46}, "dipole_e_Å": 0.14, "other_bonds_since_the_reactants": "Ga4–Al75 formed"}, {"state": "the saddle", "is": "a saddle", "energy_eV": -0.92, "lengths_Å": {"Al75–As6": 2.47, "C76–Ga4": 2.02, "Al75–C76": 2.64}, "angles_deg": {"C76–Al75–As6": 93, "Al75–C76–Ga4": 82}, "imaginary_wavenumber_per_cm": 45, "bonded_neighbours_Å": {"Ga4": "C76 2.02, As10 2.44, As11 2.44, As6 2.55", "As6": "Al75 2.47, As14 2.48, As12 2.48, Ga4 2.55", "Al75": "C84 1.94, C80 1.94, As6 2.47", "C76": "H79 1.09, H78 1.09, H77 1.10, Ga4 2.02"}, "loewdin_charges_e": {"Ga4": 0.26, "As6": -0.05, "Al75": 1.0, "C76": -0.76, "mean of all atoms": 0.03}, "gap_eV": {"r²SCAN+rVV10": 0.97, "HSE06-D3(BJ)": 1.41}, "dipole_e_Å": 0.22}, {"state": "the path's end", "is": "a minimum", "energy_eV": -1.26, "lengths_Å": {"Al75–As6": 2.49, "C76–Ga4": 1.96, "Al75–C76": 5.06}, "bonded_neighbours_Å": {"Ga4": "C76 1.96, As11 2.46, As10 2.46, As6 2.68", "As6": "As14 2.48, As12 2.48, Al75 2.49, Ga4 2.68", "Al75": "C80 1.94, C84 1.94, As6 2.49", "C76": "H77 1.09, H79 1.09, H78 1.09, Ga4 1.96"}, "loewdin_charges_e": {"Ga4": 0.37, "As6": -0.04, "Al75": 0.97, "C76": -0.74, "mean of all atoms": 0.03}, "gap_eV": {"r²SCAN+rVV10": 1.08, "HSE06-D3(BJ)": 1.53}, "dipole_e_Å": 0.16}]}, "structures": {"about": "Positions in Å of the reacting groups and the atoms that hold them, with the vacuum along +z. The slab is periodic in its plane, so two bonded atoms may be printed a cell apart. The minima and saddles are r²SCAN+rVV10's.", "the path's start": "Ga4 6.38 6.36 16.54; As6 8.20 8.20 16.67; As10 7.14 4.34 15.42; As11 4.35 7.14 15.45; As12 9.88 7.05 15.24; As14 7.05 9.89 15.24; Al75 7.31 7.35 18.93; C76 5.95 5.66 18.51; H77 5.61 6.14 19.44; H78 5.00 5.28 18.11; H79 6.57 4.80 18.75; C80 6.21 8.77 19.68; H81 5.96 8.52 20.72; H82 6.72 9.74 19.70; H83 5.26 8.92 19.15; C84 8.76 6.43 19.84; H85 8.41 6.05 20.81; H86 9.14 5.57 19.28; H87 9.61 7.09 20.02", "the saddle": "Ga4 6.32 6.31 16.65; As6 8.11 8.12 16.55; As10 7.12 4.35 15.44; As11 4.36 7.13 15.44; As12 9.92 7.04 15.23; As14 7.04 9.92 15.23; Al75 7.77 7.80 18.97; C76 5.97 5.89 18.60; H77 5.69 6.70 19.28; H78 5.07 5.29 18.51; H79 6.73 5.26 19.06; C80 6.64 9.12 19.83; H81 6.44 8.82 20.86; H82 7.14 10.10 19.86; H83 5.69 9.28 19.33; C84 9.04 6.62 19.85; H85 8.66 6.34 20.84; H86 9.25 5.71 19.29; H87 10.00 7.13 19.99", "the path's end": "Ga4 6.26 6.26 16.80; As6 8.16 8.16 16.60; As10 7.11 4.39 15.45; As11 4.39 7.11 15.45; As12 9.90 7.07 15.21; As14 7.07 9.90 15.20; Al75 9.56 9.57 18.10; C76 6.02 6.01 18.73; H77 5.69 6.95 19.19; H78 5.25 5.25 18.89; H79 6.95 5.69 19.19; C80 8.72 11.17 18.80; H81 8.12 10.91 19.68; H82 9.48 11.89 19.11; H83 8.05 11.66 18.09; C84 11.18 8.74 18.79; H85 10.94 8.16 19.69; H86 11.66 8.07 18.08; H87 11.89 9.52 19.07"}, "run_times": ["relaxations with the learned potential PET-MAD and D3(BJ) (74 atoms): 33 s on 8 vCPUs (Intel Xeon).", "search for the step's paths with the learned potential PET-MAD and D3(BJ) (87 atoms): 1,095 s on 16 vCPUs (AMD EPYC).", "r²SCAN+rVV10 relaxation in our DFT code, with the learned potential PET-MAD choosing the steps, 4 runs (74 to 87 atoms): 62 to 187 s each on 16 vCPUs (AMD EPYC).", "r²SCAN+rVV10 single point in our DFT code, with a search for lower electronic states, 7 runs (74 to 87 atoms): 143 to 550 s each on 16 vCPUs (AMD EPYC, Intel Xeon).", "r²SCAN+rVV10 relaxation of a molecule in our DFT code, with the learned potential PET-MAD choosing the steps (13 atoms): 23 s on 8 vCPUs (AMD EPYC).", "r²SCAN+rVV10 single point of a molecule in our DFT code, with a search for lower electronic states (13 atoms): 24 s on 8 vCPUs (AMD EPYC).", "r²SCAN+rVV10 search for saddles and their ends in our DFT code, with the learned potential PET-MAD choosing the steps (87 atoms): 2,964 s on 16 vCPUs (Intel Xeon).", "rev-vdW-DF2 single point of a molecule in our DFT code, with a search for lower electronic states (13 atoms): 16 s on 8 vCPUs (AMD EPYC).", "RPBE single point of a molecule in our DFT code, with a search for lower electronic states (13 atoms): 10 s on 8 vCPUs (AMD EPYC).", "HSE06-D3(BJ) single point of a molecule in our DFT code, with a search for lower electronic states (13 atoms): 24 s on 8 vCPUs (AMD EPYC).", "rev-vdW-DF2 single point in our DFT code, with a search for lower electronic states (74 atoms): 117 s on 16 vCPUs (AMD EPYC).", "RPBE single point in our DFT code, with a search for lower electronic states (74 atoms): 122 s on 16 vCPUs (AMD EPYC).", "HSE06-D3(BJ) single point in our DFT code, with a search for lower electronic states (74 atoms): 1,035 s on 16 vCPUs (Intel Xeon).", "rev-vdW-DF2 single points on 3 structures in our DFT code, with a search for lower electronic states (87 atoms): 460 s on 16 vCPUs (AMD EPYC).", "RPBE single points on 3 structures in our DFT code, with a search for lower electronic states (87 atoms): 471 s on 16 vCPUs (AMD EPYC).", "HSE06-D3(BJ) single points on 3 structures in our DFT code, with a search for lower electronic states (87 atoms): 73 s on one H100.", "r²SCAN+rVV10 force constants by finite differences in our DFT code, 4 runs (74 to 87 atoms): 551 to 5,342 s each on 16 vCPUs (AMD EPYC, Intel Xeon).", "r²SCAN+rVV10 force constants by finite differences in our DFT code (13 atoms): 209 s on 8 vCPUs (AMD EPYC)."]}